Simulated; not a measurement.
{"formula": "RbKTl2Br4", "space_group": "P2/m", "property": "effective masses", "method": {"name": "r²SCAN+rVV10 without spin–orbit coupling or phonons, as the bare bands' conductivity masses, averaged over each edge's carriers at 300 K", "program": "The DFT code and BoltzTraP2 26.3.1", "known_error": "Without spin–orbit coupling, masses in compounds of Tl, Pb, Bi, Po or At can be far off, and in our tests on two lead chalcogenides were about four times the measured ones or more."}, "notes": ["A carrier's mass is the harmonic mean over directions.", "The distance to the next band is the least at one k-point, among the states within 0.1 eV of the edge.", "Spin–orbit coupling on its heavy atoms can change the masses markedly.", "Coordinates of k are in the reciprocal axes of the conventional cell.", "The remaining notes are on the crystal's structure and ground state.", "Without spin–orbit coupling, the gap in r²SCAN+rVV10 of a halide of Tl or Pb is typically about 10% too narrow.", "With spin–orbit coupling a gap in r²SCAN+rVV10 is usually too narrow, so it needn't be nearer the real one than the gap without."], "structure": {"cell": {"a": 8.176, "b": 4.695, "c": 8.141, "beta": 109.34}, "sites": [["Rb", "1a", 0, 0, 0], ["K", "1f", 0, 0.5, 0.5], ["Tl", "1e", 0.5, 0.5, 0], ["Tl", "1g", 0.5, 0, 0.5], ["Br", "2m", 0.2479, 0, 0.7438], ["Br", "2n", 0.252, 0.5, 0.2564]], "relaxed_in": "r²SCAN+rVV10", "starting_structure": "a calculated one from the Alexandria database"}, "values": {"electron_mass_mₑ": 0.45, "electron_masses_by_direction_mₑ": {"along c": 0.38, "along b": 0.39, "normal to the bc plane": 0.7}, "electron_density_of_states_mass_mₑ": 0.46, "effective_density_of_conduction_states_at_300_K_per_cm3": 7.7e+18, "conduction_bottom_at": "zone-boundary point k = (0.5, 0, 0)", "distance_to_the_next_conduction_band_eV": 0.59, "hole_mass_mₑ": 2.9, "hole_masses_by_direction_mₑ": {"at 8° from the normal to the bc plane": 2.1, "along b": 3.4, "at 8° from c": 4.0}, "hole_density_of_states_mass_mₑ": 4.3, "effective_density_of_valence_states_at_300_K_per_cm3": 2.3e+20, "valence_top_at": "zone-boundary point k = (0.5, 0, 0)", "distance_to_the_next_valence_band_eV": 0.14}, "ground_state": {"method": "r²SCAN+rVV10", "program": "dft", "energy_above_hull_meV_per_atom": 24, "magnetic_order": "none"}, "run_times": {"this_property": ["r²SCAN+rVV10 single point with band energies, 5 runs (8 atoms, 32 k-points): from 8 s to 19 s (both of those: bands at 320 k-points) on 16 vCPUs, summing to 63 s.", "r²SCAN+rVV10 single point with band energies (8 atoms, 32 k-points, bands at 5 k-points): 10 s on 4 vCPUs (Intel Xeon).", "BoltzTraP2, band interpolation and Boltzmann transport (8 atoms, 3 bands, 595 irreducible k-points): 33 s on 4 vCPUs (AMD EPYC).", "Together these used 20 vCPU-minutes."]}}